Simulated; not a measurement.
{"formula": "BaMg2Pd3", "space_group": "P6/mmm", "property": "plasma frequency and Fermi velocity", "method": {"name": "r²SCAN", "program": "The DFT code and BoltzTraP2 26.3.1", "known_error": "In our tests on 28 metals, its plasma frequencies missed the measured ones by 13% in the median and were mostly too high, most of all in the magnets Fe and FeSn, at 1.7 and 2.6 times the measured."}, "notes": ["BoltzTraP2 interpolated the bands from 360 irreducible k-points. The sums over the Fermi surface are at 300 K, without spin–orbit coupling. The plasma frequency is Drude's, unscreened. All electrons are taken to have one mean free path λ, which isn't calculated. Correlations that make electrons heavier are left out."], "structure": {"cell": {"a": 5.901, "c": 4.127}, "sites": [["Ba", "1a", 0, 0, 0], ["Mg", "2c", "1/3", "2/3", 0], ["Pd", "3g", 0.5, 0, 0.5]], "relaxed_in": "r²SCAN", "starting_structure": "a calculated one from the Alexandria database"}, "values": {"plasma_frequency_eV": 4.57, "rms_fermi_velocity_1e5_m_per_s": 7.25, "resistivity_times_mean_free_path_1e-16_ohm_m2": 17.9, "lowest_plasma_frequency_eV": 3.55, "highest_plasma_frequency_eV": 6.11, "resistivity_times_mean_free_path_along_best_axis_1e-16_ohm_m2": 10.9, "resistivity_times_mean_free_path_along_worst_axis_1e-16_ohm_m2": 26.3}, "ground_state": {"method": "r²SCAN", "program": "dft", "energy_above_hull_meV_per_atom": 86, "magnetic_order": "none"}, "notes_on_the_results": {"notes": ["The plasma frequency is 3.55 eV in the ab plane and 6.11 along c, with a root mean square of 4.57. On their own k-mesh, these sums have 0.32 states per eV and atom at the Fermi level.", "The resistivity times λ is 26.3 × 10⁻¹⁶ Ω m² in the ab plane and 10.9 along c, with a harmonic mean of 17.9."]}, "run_times": {"this_property": ["r²SCAN single point with band energies, 2 runs (6 atoms, 490 k-points): 13 s (bands at 144 k-points) and 14 s (bands at 60 k-points) on 4 vCPUs (AMD EPYC).", "r²SCAN single point with band energies, 3 runs (6 atoms, 490 k-points): from 7 s (bands at 360 k-points) to 16 s (bands at 320 k-points) on 16 vCPUs (AMD EPYC), summing to 34 s.", "BoltzTraP2, band interpolation and Boltzmann transport, 3 runs (6 atoms): from 8 s (4 bands, 60 irreducible k-points) to 9 s (6 bands, 360 irreducible k-points) on 4 vCPUs (AMD EPYC), summing to 25 s.", "Together these used 13 vCPU-minutes."]}}